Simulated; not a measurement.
{"material": "amorphous As₂₅Sn₇Se₆₈", "family": "infrared chalcogenide glasses", "design": {"base": "Se", "second": "As", "second_percent": 25, "third": "Sn", "third_percent": 7, "fourth": null, "fourth_percent": 0}, "nominal_atomic_percent": {"As": 25.0, "Se": 68.0, "Sn": 7.0}, "method": "One cell of this glass, which learned potentials quenched from the melt and DFT then relaxed. One cell's values scatter about the glass's. The melts were cooled under a load, which was chosen to bring six trial glasses near their measured densities. So fast a quench leaves more disorder than a real glass has, and the composition may really crystallise or unmix. VASP then calculated the cells in r²SCAN+rVV10 at one k-point, without spin. A cell counts as relaxed if no force is over 0.15 eV/Å. A learned potential proposes how the ions follow a strain or a field, and directions in which it slides are pinned. That can leave one cell's modulus a fifth too high. The moduli are Voigt's averages, an upper bound. Neighbours are counted within 0.4 Å of the sum of their covalent radii but not across four-membered rings, and their means are over the atoms. The mean bond length averages each kind of bond's median. The formation energy is from the elements' crystals and molecules, whose runs had their own cutoff and k-meshes, with no correction. The electrons' responses are plain r²SCAN's. The spectrum is of independent electrons on a finer mesh, with the empty bands raised by HSE06's shift. Tauc's line is fitted where α is 100,000 to 400,000 per cm. The index is at 1550 nm, from that spectrum alone. The index leaves out the defects' absorption, below the Tauc gap or under 0.25 eV in r²SCAN. A nearly gapless cell's index can be a fifth from the others'.", "check_against_measurements": {"summary": "Against measurements on chalcogenide films and glasses, this method's mean error, and its root-mean-square error in a change, were: density 3% low and 4% (32 cases, and 1 with no value); Young's modulus 14% low and 20% (32 cases); index 7% high and 11% (18 cases); dielectric constant κ 4% high and 24% (8 cases, and 2 with no value); Tauc gap 22% low and 29% (27 cases). Over amorphous materials of all sorts, they were 1% high and 2% for 50 bond lengths, and 1% high and 13% for 53 coordination numbers. Between like materials the Tauc gap did no better than predicting no change. There were too few cases to judge dielectric constant κ. No formation energy or thermal conductivity was compared.", "properties": {"density": {"bar": "met", "least_change_taken_as_resolved": "10%"}, "Young's modulus": {"bar": "missed, with an error in a change of 20%, against a bar of 13% and 44% for predicting no change", "least_change_taken_as_resolved": "22%"}, "refractive index": {"bar": "missed, with an error in a change of 11%, against a bar of 3.5% and 22% for predicting no change", "least_change_taken_as_resolved": "13%"}, "mean bond length": {"bar": "missed, with an error in a change of 2.7% among films, against a bar of 2% and 22% for predicting no change", "least_change_taken_as_resolved": "4%"}, "mean coordination number": {"bar": "missed, with an error in a change of 13% (15% among films), against a bar of 10% and 69% for predicting no change", "least_change_taken_as_resolved": "17%"}}, "failed": {"Tauc gap, between like materials": "an error in a change of 29%, against a bar of 9% and 24% for predicting no change"}}, "atoms_in_the_cell": {"As": 26, "Se": 70, "Sn": 7}, "density_g_per_cm3": 4.473, "youngs_modulus_gpa": 14.494, "mean_coordination": 2.388, "mean_bond_length_angstrom": 2.447, "formation_energy_ev_per_atom": -0.07, "static_dielectric_constant": 10.433, "refractive_index": 2.773, "tauc_gap_ev": 1.532, "bulk_modulus_gpa": 13.45, "shear_modulus_gpa": 5.488, "electronic_dielectric_constant": 7.468, "hse06_gap_between_levels_at_gamma_ev": 1.589, "failures": [], "structure_from_the_learned_potential": {"cubic_cell_side_angstrom": 14.433, "positions_angstrom": {"As": [[11.06, 0.392, 7.404], [4.302, 6.69, 6.177], [14.13, 9.565, 7.86], [12.877, 3.654, 10.562], [5.793, 0.556, 0.273], [12.818, 7.481, 7.226], [5.779, 0.238, 10.372], [7.805, 7.94, 2.59], [0.516, 2.4, 7.741], [2.869, 14.425, 8.101], [14.112, 13.158, 6.662], [7.398, 3.263, 9.403], [4.179, 2.582, 6.362], [5.158, 5.855, 0.903], [10.644, 9.221, 9.369], [2.698, 4.697, 10.505], [2.063, 8.983, 5.638], [10.179, 12.142, 11.129], [0.392, 8.825, 0.842], [11.4, 12.926, 14.19], [7.984, 0.27, 3.423], [2.264, 6.905, 13.385], [12.993, 4.305, 3.835], [9.893, 6.889, 11.113], [14.335, 13.945, 2.317], [5.747, 2.958, 2.874]], "Se": [[10.371, 0.669, 0.245], [13.799, 6.436, 11.037], [9.056, 14.226, 8.653], [6.108, 8.111, 5.367], [3.768, 1.13, 13.492], [0.437, 2.316, 10.177], [11.004, 2.115, 10.273], [6.644, 4.648, 7.65], [4.965, 13.322, 8.541], [2.906, 7.157, 4.285], [7.143, 5.646, 2.355], [9.045, 12.069, 1.136], [4.346, 6.488, 10.438], [8.227, 12.925, 12.234], [7.041, 8.558, 7.442], [3.552, 10.843, 5.075], [2.35, 3.94, 7.27], [4.804, 0.803, 2.448], [9.809, 7.494, 3.93], [13.369, 7.226, 5.035], [11.973, 3.093, 5.692], [12.769, 13.685, 8.625], [0.943, 6.088, 9.361], [3.835, 9.526, 1.097], [9.249, 10.948, 3.182], [0.043, 1.124, 0.526], [5.809, 7.77, 14.05], [1.582, 11.528, 10.958], [9.27, 8.21, 0.667], [10.943, 13.286, 5.518], [10.211, 5.463, 9.192], [10.435, 0.408, 3.861], [1.506, 11.959, 13.312], [7.463, 2.374, 4.475], [1.812, 4.684, 12.738], [3.984, 3.794, 4.273], [5.715, 12.615, 0.645], [13.308, 10.973, 6.094], [5.01, 10.534, 11.509], [5.116, 2.501, 9.908], [5.593, 4.157, 13.707], [3.825, 14.093, 11.7], [9.765, 3.972, 2.029], [12.858, 10.119, 9.794], [0.286, 2.619, 3.968], [12.995, 3.505, 12.985], [8.948, 4.964, 12.482], [3.293, 8.318, 7.62], [3.067, 0.52, 5.751], [12.466, 6.357, 14.186], [9.22, 11.098, 9.11], [1.644, 12.369, 7.862], [7.981, 1.66, 7.68], [13.191, 13.78, 12.606], [7.277, 13.36, 5.267], [7.763, 7.895, 10.72], [10.652, 10.159, 12.425], [12.854, 12.21, 1.543], [2.165, 13.219, 1.785], [1.262, 6.591, 1.115], [1.368, 2.602, 1.907], [7.137, 11.301, 4.149], [13.22, 4.073, 7.432], [0.406, 8.153, 12.239], [11.916, 3.029, 2.063], [9.249, 5.604, 5.14], [10.685, 8.701, 7.028], [2.914, 9.614, 10.918], [0.293, 9.636, 3.125], [12.468, 8.397, 1.001]], "Sn": [[8.587, 6.482, 7.466], [2.49, 10.909, 2.791], [6.331, 6.148, 12.133], [11.672, 1.367, 12.625], [3.976, 11.389, 13.708], [8.138, 10.498, 13.426], [10.01, 5.801, 0.257]]}}, "structure_relaxed_by_dft": {"cubic_cell_side_angstrom": 14.555, "positions_angstrom": {"As": [[11.171, 0.364, 7.415], [4.713, 6.873, 6.021], [14.253, 9.419, 7.582], [13.245, 3.529, 10.773], [5.809, 0.86, 0.107], [12.796, 7.37, 7.105], [5.566, 0.06, 10.481], [7.742, 8.031, 2.498], [0.653, 2.426, 7.775], [2.754, 14.368, 8.168], [14.226, 13.091, 6.625], [7.448, 2.972, 9.409], [4.176, 2.425, 6.302], [5.124, 5.592, 0.718], [10.841, 9.041, 9.3], [2.782, 4.933, 10.595], [2.259, 9.049, 5.586], [11.073, 12.271, 11.04], [0.27, 8.982, 0.882], [11.878, 12.776, 14.314], [7.989, 0.281, 3.512], [2.207, 7.412, 13.364], [12.671, 4.761, 4.133], [10.202, 6.636, 11.239], [14.175, 13.156, 3.019], [5.526, 2.717, 2.772]], "Se": [[10.061, 1.186, 14.464], [13.891, 6.395, 11.301], [9.119, 14.203, 8.516], [6.378, 8.62, 5.698], [3.801, 1.489, 13.364], [0.697, 2.28, 10.219], [11.393, 1.968, 10.341], [6.656, 4.618, 7.87], [4.82, 13.23, 8.664], [3.358, 7.479, 4.113], [6.616, 5.84, 2.635], [9.43, 12.449, 1.333], [4.436, 6.71, 10.322], [9.319, 13.511, 12.124], [7.154, 8.546, 7.903], [3.612, 11.078, 5.249], [2.48, 3.925, 7.272], [4.905, 0.411, 2.294], [9.721, 7.385, 3.822], [13.488, 6.975, 4.847], [11.977, 3.609, 6.152], [12.982, 13.794, 8.566], [0.936, 6.318, 9.597], [4.435, 10.429, 1.394], [9.076, 10.907, 3.07], [13.183, 0.758, 2.417], [5.274, 7.753, 14.211], [1.609, 11.679, 11.128], [8.92, 8.098, 0.388], [11.095, 13.494, 5.442], [10.355, 5.366, 9.183], [10.368, 0.697, 4.076], [1.585, 11.761, 13.504], [7.256, 2.399, 4.424], [2.179, 5.056, 12.916], [3.764, 3.495, 4.164], [6.263, 13.259, 13.829], [13.248, 10.953, 6.043], [5.032, 10.514, 11.639], [5.102, 2.3, 9.728], [6.496, 4.414, 13.63], [3.512, 14.355, 11.809], [9.046, 4.123, 1.882], [13.098, 9.88, 9.629], [0.348, 3.789, 3.934], [13.532, 3.197, 13.176], [9.818, 4.666, 12.541], [3.352, 8.123, 7.559], [2.948, 0.389, 5.823], [12.623, 6.088, 0.63], [9.489, 11.0, 9.693], [1.545, 12.287, 7.955], [8.059, 1.528, 7.568], [13.518, 13.8, 12.81], [7.352, 13.332, 5.273], [8.06, 7.839, 11.095], [11.451, 10.717, 12.991], [13.188, 11.594, 1.389], [1.821, 13.655, 2.208], [1.534, 6.936, 1.091], [0.183, 2.484, 1.994], [6.933, 11.576, 3.79], [13.588, 4.239, 7.726], [0.02, 8.298, 12.494], [10.95, 2.766, 1.443], [8.913, 5.634, 5.153], [10.731, 8.686, 6.899], [2.932, 9.778, 10.81], [0.608, 9.762, 3.193], [12.519, 8.358, 1.363]], "Sn": [[8.594, 6.418, 7.604], [2.637, 11.331, 2.924], [6.169, 6.481, 12.18], [11.949, 1.262, 12.734], [4.136, 11.743, 13.739], [8.641, 11.275, 13.582], [10.086, 5.813, 0.282]]}}, "run_times": ["melt and quench on a learned NEP in LAMMPS, and an anneal on PET-MAD-S 1.6, 6 runs (97 to 103 atoms): 856 to 1,405 s each on 4 vCPUs (AMD EPYC).", "r²SCAN+rVV10 relaxation in VASP, 6 runs (97 to 103 atoms): 476 to 2,268 s each on 16 vCPUs (AMD EPYC, Intel Xeon).", "r²SCAN response to a field in VASP, with no result: 71 s on 16 vCPUs (Intel Xeon).", "r²SCAN+rVV10 elastic constants in VASP, 6 runs (97 to 103 atoms): 797 to 1,978 s each on 16 vCPUs (AMD EPYC, Intel Xeon).", "HSE06 levels in VASP, 4 runs (97 to 103 atoms): 244 to 1,634 s each on 16 vCPUs (AMD EPYC, Intel Xeon).", "r²SCAN optical spectrum in VASP, 4 runs (97 to 103 atoms): 375 to 1,117 s each on 16 vCPUs (AMD EPYC, Intel Xeon).", "r²SCAN response to a field in VASP, 3 runs (97 to 103 atoms): 1,679 to 2,751 s each on 16 vCPUs (AMD EPYC).", "r²SCAN+rVV10 force constants in VASP, 3 runs (97 to 103 atoms): 456 to 671 s each on 16 vCPUs (AMD EPYC, Intel Xeon)."]}